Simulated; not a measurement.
{"formula": "Bi2Ti4O11", "space_group": "C2/c", "property": "point defect", "of": {"defect": "Sn on Bi's site"}, "method": {"name": "HSE06 supercell at one k-point, with the atoms held where r²SCAN left them after a search in PBEsol, and corrected for its size", "program": "VASP 6.6.1, with our DFT code for the band gap and the permittivities, and pydefect 0.10.1 for the correction"}, "notes": ["Charges from +1 to −1 were calculated, in a supercell of 102 atoms whose images lie 9.3 Å apart. There, at one mean-value k-point, away from Γ, VASP relaxed nine defect structures with PBEsol, and then, with r²SCAN, the best at each charge that the defect held. A relaxation stops, often at its first step in the second functional, once it is predicted to gain under 4 meV more in the first or 8 meV in the second, and that gain is counted. One that runs out of steps may have up to 50 meV left. The size correction (after Kumagai and Oba) uses a static permittivity of 28 to 72 by axis.", "VASP then ran HSE06 on three of the defect's structures and on the perfect cell, with the atoms held. Those are the states that were stable in r²SCAN or might become so, and the hybrid hasn't tested any other charge. The valence-band top is the perfect cell's highest level, moved by r²SCAN's step from its k-point to the true top, and the gap of 3.6 eV is HSE06's by our DFT code. These values leave out spin–orbit coupling, which hardly changes the ground state's gap.", "Only the nearest neighbours are listed, so longer bonds may be left out.", "In such a compound of Bi and Ti, HSE06's gap may be too wide as well as too narrow, and the levels' depths err with it."], "values": {"host_band_gap_eV": 3.6, "stable_charges": [1, -1], "transition_levels": [{"charges": "+1/-1", "above_valence_band_eV": 2.08, "below_conduction_band_eV": 1.51}]}, "structure": {"cell": {"a": 14.673, "b": 3.805, "c": 15, "beta": 93.01}, "sites": [["Bi", "8f", 0.1788, 0.1717, 0.3197], ["Ti", "8f", 0.0522, 0.2508, 0.6403], ["Ti", "8f", 0.1464, 0.26, 0.0171], ["O", "4e", 0, 0.7718, 0.25], ["O", "8f", 0.054, 0.2496, 0.9254], ["O", "8f", 0.0786, 0.2519, 0.1285], ["O", "8f", 0.1376, 0.2469, 0.5345], ["O", "8f", 0.1839, 0.259, 0.7228], ["O", "8f", 0.2308, 0.2335, 0.9171]], "relaxed_in": "r²SCAN", "starting_structure": "a measured one from the Crystallography Open Database"}, "ground_state": {"method": "r²SCAN", "program": "our DFT code", "energy_above_hull_meV_per_atom": 0, "magnetic_order": "none"}, "notes_on_the_results": {"notes": ["As the Fermi level rises through the gap, the defect's charge goes from +1 to −1. (+1/−1) lies 2.08 eV above the valence-band top and 1.51 eV below the conduction-band bottom. It takes more than one electron at once (negative U), and there the charge 0 lies 0.22 eV higher.", "Counting from the valence-band top, the study from r²SCAN's energies, in the same gap, has (+1/−1) at 2.03 eV.", "At a charge of −1, it has 4 O at 2.19 to 2.71 Å, where Bi had 4 O at 2.16 to 2.61 Å. At a charge of +1, it has 5 O at 2.00 to 2.16 Å, where Bi had 4 O at 2.16 to 2.61 Å, and lies 0.5 Å off the site.", "The remaining notes are on the crystal's structure and ground state.", "Without spin–orbit coupling, a wide gap in r²SCAN of an oxide of Bi is typically within about 10% of the measured edge of absorption."], "on_the_method": {"known_error": "Twenty donors' levels were 0.13 eV from measured ones on average, but the eight deeper than 0.1 eV were 0.3 off and the worst 1.2."}}, "run_times": {"this_property": ["Our DFT code, r²SCAN single point (34 atoms, 24 k-points): 19 s on 4 vCPUs (AMD EPYC).", "Our DFT code, HSE06 single point with band energies (34 atoms, 24 k-points, bands at 3 k-points): 5.1 min on 16 vCPUs (AMD EPYC).", "Our DFT code, r²SCAN single point with band energies (34 atoms, 54 k-points, bands at 4 k-points): 12 s on 16 vCPUs (AMD EPYC).", "Our DFT code, r²SCAN DFPT Γ-point phonons, permittivity and Born charges with their ground state (34 atoms, 48 k-points, further k-points of its own for the field's response): 2.9 min on 16 vCPUs (AMD EPYC).", "Our DFT code, r²SCAN DFPT Γ-point phonons with their ground state (34 atoms, 150 k-points): 6.1 min on 16 vCPUs (AMD EPYC).", "pydefect, finite-size charge corrections, 10 runs: 2 s each on 4 vCPUs, summing to 20 s.", "Its runs, timed or not, include those on the perfect crystal, and the semilocal search for the defect's structures."]}}